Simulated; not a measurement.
{"formula": "TbPO4", "space_group": "I4_1/amd", "property": "how the gap and the moments change with volume and pressure", "method": {"name": "a calculation under pressure, starting from the crystal as relaxed in AM05", "program": "VASP 6.6.1", "run_in": "AM05", "as_run": ["VASP calculated the response to pressure, in AM05."], "in_general": "The crystal is held at 2% less and more volume, or 1% if its gap is narrow, with its shape and atoms relaxed, in the ground state's own method and magnetic order. The gap is that method's own, and not a hybrid's. No slope counts where the two sides differ widely, as when another band edge or spin state takes over. Our DFT code or VASP gives each cell's forces, stress, moments and levels. Our DFT code relaxes the atoms, and our own scripts do so for VASP, whose stress they correct for its cutoff. They also choose the cells and take differences.", "caveats": ["Our PAW files hold the 4f electrons of Tb in the core, as those of a trivalent ion, so its 4f moments and levels are left out unless a method treats that shell by name."]}, "notes": ["These calculations were built for searches that have targets. A number that is said to meet or count for no target, or not to be judged, is one that we don't rely on."], "values": {"gap's_slope_with_the_logarithm_of_the_volume_in_eV": null, "gap's_slope_with_pressure_in_meV_per_GPa": null, "least_direct_gap's_slope_with_the_logarithm_of_the_volume_in_eV": -7.18, "growth_of_the_moments_for_1%_more_volume_in_%": null, "bulk_modulus_under_hydrostatic_pressure_in_GPa": 137}, "structure": {"origin_choice": 2, "cell": {"a": 6.936, "c": 6.019}, "sites": [["Tb", "4a", 0, 0.75, 0.125], ["P", "4b", 0, 0.25, 0.375], ["O", "16h", 0, 0.0756, 0.2146]], "relaxed_in": "AM05", "starting_structure": "a measured one from the Crystallography Open Database"}, "notes_on_the_results": {"notes": ["VASP calculated the response to pressure, in AM05.", "Under pressure: with 2% less and more volume (steps of 0.02 in ln V), and the shape and atoms relaxed, the pressure changes by +2.94 and −2.56 GPa, which is a bulk modulus of 137 GPa. Each 1% of volume changes a by 0.43% and c by 0.15%.", "The AM05 gap changes by +75 meV when squeezed and by −116 meV when stretched. Those make no single slope, as the bottom of the conduction bands moves to another k-point when stretched. The squeezed side alone gives a dE/d ln V of −3.76 eV and the stretched side −5.82, and neither counts for a target.", "The least direct gap changes by +145 meV when squeezed and by −143 meV when stretched, so its dE/d ln V is −7.18 eV and its dE/dP is 52.2 meV per GPa."]}, "run_times": {"this_calculation": ["The learned potential PET-OMat, finite-difference Hessian to precondition DFT's relaxation, 5 runs (12 atoms): 10 to 11 s each on 4 vCPUs (Intel Xeon), summing to 52 s.", "VASP, AM05 relaxation in a fixed cell, 5 runs (12 atoms, 256 k-points, 2 steps): 61 to 85 s each on 16 vCPUs, summing to 6.3 min.", "VASP, AM05 single point with band energies, 3 runs (12 atoms, 4×4×4 k-mesh): from 39 s (bands at 39 k-points) to 61 s (bands at 40 k-points) on 16 vCPUs, summing to 2.3 min.", "Together these used 2.4 vCPU-hours."]}}